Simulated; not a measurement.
{"formula": "Ca2PuTiN4", "space_group": "P2/m", "property": "magnetic ground state among collinear orders", "method": {"name": "r²SCAN", "program": "dft", "known_error": "On compounds of Ce, Yb and the actinides in our tests, it told rightly whether a magnet has a net moment or is an antiferromagnet in 29 of 41, and gave moments to 30 of 43 that have no magnetic order."}, "notes": ["The moments are spins alone, and a site's is that within a sphere whose radius is about 0.4 of its atom's shortest bond.", "A label such as N1 counts that element's sites, in the structure's order.", "The values with spin–orbit coupling rest on a further run, with no atom moved and the spins started along c. All the others leave it out. A small change in an actinide's spin doesn't show that the coupling matters little.", "The polarisation is averaged over about 0.1 eV.", "A partly filled 5f shell has several states in r²SCAN, and a calculation can end in one that is up to 0.1 eV per atom above the lowest, with another gap and another ranking of the magnetic orders. In our tests, r²SCAN's volumes for metals with moments on plutonium ran from 6% too small to 10% too large.", "The moments on plutonium are the spins alone, without the orbital moment, which opposes the spin and is usually as large or larger. The real moments on plutonium, and their order, may be quite different, and in many such metals they vanish.", "r²SCAN can give a metal moments that are too large, or that the real one lacks, and can choose the wrong order."], "caution": "Some of these results are doubtful; see the notes after them.", "structure": {"cell": {"a": 5.721, "b": 3.329, "c": 5.859, "beta": 108.42}, "sites": [["Ca", "1a", 0, 0, 0], ["Ca", "1e", 0.5, 0.5, 0], ["Pu", "1f", 0, 0.5, 0.5], ["Ti", "1g", 0.5, 0, 0.5], ["N", "2m", 0.2594, 0, 0.7125], ["N", "2n", 0.2731, 0.5, 0.2888]], "relaxed_in": "r²SCAN", "starting_structure": "a calculated one from the Alexandria database"}, "values": {"magnetic_order": "ferromagnetic", "kind_of_order_is_decided_in_this_method": false, "net_moment_μB_per_formula_unit": 4.0, "magnetisation_T": 0.44, "site_moments_μB": {"Pu": 3.52, "Ti": 0.12, "N1": -0.1, "N2": -0.06}, "spin_polarisation_at_fermi_level_percent": 84, "with_spin_orbit": {"sizes_of_spin_moments_μB": {"Pu": 3.29}, "net_spin_moment_μB_per_formula_unit": 3.8}, "without_it_on_the_same_k_points": {"sizes_of_spin_moments_μB": {"Pu": 3.52}, "net_spin_moment_μB_per_formula_unit": 4.0}, "list_of_orders": [{"order": "parallel spins", "energy_meV_per_magnetic_atom": 0}, {"order": "spins opposed in none of the Pu–Pu pairs at 3.33 Å, none at 5.72 Å and all at 5.86 Å", "energy_meV_per_magnetic_atom": 0.7}, {"order": "spins opposed in all of the Pu–Pu pairs at 3.33 Å, all at 5.72 Å and all at 5.86 Å", "energy_meV_per_magnetic_atom": 6.3}, {"order": "spins opposed in all of the Pu–Pu pairs at 3.33 Å, none at 5.72 Å and all at 5.86 Å", "energy_meV_per_magnetic_atom": 7.5}]}, "ground_state": {"method": "r²SCAN", "program": "dft", "energy_above_hull_meV_per_atom": 73}, "notes_on_the_results": {"notes": ["By their coarse meshes of k-points, the list's energies can be several meV off.", "The magnetic order is undecided, since the lowest states are too close to rank with confidence. One of them has opposed spins and no net moment, and the values are for another.", "No state is clearly lower than this one, of those found from ten collinear starts. The list's distances and energies, per Pu, are from rougher runs with fewer k-points, on the structure relaxed from parallel spins. With the two compared states relaxed and with the full k-points, the best other state (spins opposed in all of the pairs at 3.33 Å, all at 5.72 Å and all at 5.86 Å) lies 0.3 meV per Pu lower. That is so slight that parallel spins are shown by convention. The list leaves out further states, from +8.2 up.", "The minority spin has a gap of 0.81 eV, with the Fermi level within 0.05 eV of its upper edge. DFT can miss strong correlation in the 5f bands of plutonium, so the real states at the Fermi level may be quite different.", "The ground state's bands, in r²SCAN, touch or overlap only slightly, and that functional can close a real gap.", "Spin–orbit coupling takes the ground state's density of states at the Fermi level from 0.07 to 0.19 per eV per atom."]}}